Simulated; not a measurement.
{"formula": "ZnBe3Se4", "space_group": "P-43m", "property": "point defect", "of": {"defect": "Zn on Be's site"}, "method": {"name": "HSE06 supercell at one k-point, with the atoms held where r²SCAN left them after a search in PBEsol, and corrected for its size", "program": "VASP 6.6.1, with our DFT code for the band gap and the permittivities, and pydefect 0.10.1 for the correction", "known_error": "This sort of defect wasn't checked systematically, but donors' levels deeper than 0.1 eV were 0.3 eV from measured ones on average, and anion vacancies' 0.5 eV."}, "notes": ["VASP then ran HSE06 on one of the defect's structures and on the perfect cell, with the atoms held. Those are the states that were stable in r²SCAN or might become so, and the hybrid hasn't tested any other charge. The valence-band top is the perfect cell's highest level, moved by r²SCAN's step from its k-point to the true top, and the gap of 3.6 eV is HSE06's by our DFT code.", "An electron that might trap itself beside it wasn't sought. Only the nearest neighbours are listed, so longer bonds may be left out.", "The remaining notes are on the crystal's structure and ground state.", "The gap in r²SCAN is typically 20 to 30% too narrow, by our tests."], "caution": "Some of these results are doubtful; see the notes after them.", "values": {"host_band_gap_eV": 3.56, "stable_charges": [0], "transition_levels": []}, "structure": {"cell": {"a": 5.293}, "sites": [["Zn", "1a", 0, 0, 0], ["Be", "3c", 0, 0.5, 0.5], ["Se", "4e", 0.2618, 0.2618, 0.2618]], "relaxed_in": "r²SCAN", "starting_structure": "a calculated one, made by putting other elements into a structure from the Materials Project or the Crystallography Open Database and relaxing it with the learned potential PET-OMat"}, "ground_state": {"method": "r²SCAN", "program": "our DFT code", "energy_above_hull_meV_per_atom": 25, "magnetic_order": "none"}, "notes_on_the_results": {"notes": ["Charges from +2 to −2 were calculated, in a supercell of 64 atoms whose images lie 10.6 Å apart. There, at one mean-value k-point, away from Γ, VASP relaxed 16 defect structures with PBEsol, and then, with r²SCAN, the best at each charge that the defect held. A relaxation stops, often at its first step in the second functional, once it is predicted to gain under 4 meV more in the first or 8 meV in the second, and that gain is counted. One that runs out of steps may have up to 50 meV left. The size correction (after Kumagai and Oba) uses a static permittivity of 8.1.", "The defect is neutral at every Fermi level, with no level found in the gap. No positive state was found to be stable in the gap. No negative state was found to be stable in the gap.", "Counting from the valence-band top, the study from r²SCAN's energies, in the same gap, has no level in the gap.", "At a charge of 0, it has 4 Se at 2.42 Å, where Be had 4 Se at 2.26 Å.", "HSE06 often makes so wide a gap too narrow, by a few tenths of an eV or, in the widest, by over 2 eV, so levels may lie further from one edge or both than is given, and one just inside the true gap may be missed."]}, "run_times": {"this_property": ["Our DFT code, r²SCAN single point (8 atoms, 54 k-points): 6 s on 4 vCPUs (AMD EPYC).", "Our DFT code, HSE06 single point (8 atoms, 32 k-points): 10 s on 16 vCPUs (AMD EPYC).", "Our DFT code, r²SCAN single point with band energies (8 atoms, 128 k-points, bands at 4 k-points): 9 s on 4 vCPUs (AMD EPYC).", "Our DFT code, r²SCAN DFPT Γ-point phonons, permittivity and Born charges with their ground state (8 atoms, 54 k-points, further k-points of its own for the field's response): 44 s on 4 vCPUs (AMD EPYC).", "pydefect, finite-size charge corrections, 13 runs: 3 s each on 4 vCPUs (AMD EPYC), summing to 39 s.", "Its runs, timed or not, include those on the perfect crystal, and the semilocal search for the defect's structures."]}}